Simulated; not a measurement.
{"formula": "Zn3GeTe2F6", "space_group": "C2", "property": "spin–orbit splittings at the band edges", "method": {"name": "r²SCAN with spin–orbit coupling", "program": "dft", "known_error": "In our tests on 11 semiconductors with no atom heavier than tellurium, r²SCAN's split-off energies were typically 5% under the measured ones (in Carrier and Wei, arXiv:cond-mat/0403409), while its gaps are usually too narrow, and its spin splittings have had only one test against measurement (Sakano et al., arXiv:1205.3005)."}, "notes": ["The bands, and so the gap, were made self-consistent with spin–orbit coupling, with no atom moved.", "Coordinates of k are in the reciprocal axes of the conventional cell.", "The remaining notes are on the crystal's structure and ground state.", "The gap of a halide in r²SCAN is typically 25 to 35% too narrow, by our tests.", "With spin–orbit coupling a gap in r²SCAN is usually too narrow, so it needn't be nearer the real one than the gap without."], "caution": "Some of these results are doubtful; see the notes after them.", "values": {"r²SCAN_gap_without_the_coupling_eV": 2.43, "r²SCAN_gap_with_the_coupling_eV": 2.28, "valence_top_at": "near k = (0.1, 0, 0.01)", "conduction_bottom_at": "Γ", "valence_spin_splitting_meV": 7, "valence_spin_splitting_coefficient_α_eV_Å": 0.3, "conduction_spin_splitting_meV": 0, "conduction_spin_splitting_coefficient_α_eV_Å": "under 0.05"}, "structure": {"cell": {"a": 12.852, "b": 7.032, "c": 4.533, "beta": 94.61}, "sites": [["Zn", "2a", 0, 0, 0], ["Zn", "4c", 0.2107, 0.3165, 0.7408], ["Ge", "2b", 0, 0.6191, 0.5], ["Te", "4c", 0.1774, 0.1258, 0.2256], ["F", "4c", 0.0609, 0.8078, 0.7347], ["F", "4c", 0.0611, 0.4366, 0.7352], ["F", "4c", 0.1108, 0.6253, 0.2918]], "relaxed_in": "r²SCAN", "starting_structure": "a calculated one from the Alexandria database"}, "ground_state": {"method": "r²SCAN", "program": "dft", "energy_above_hull_meV_per_atom": 44, "magnetic_order": "none"}, "notes_on_the_results": {"notes": ["Without the coupling, the valence edge at Γ has three levels within 660 meV. With it, the second pair of levels there lies 339 meV lower than the first, and the third 1.01 eV lower. The closest fit to one threefold level has a split-off energy of 670 meV. That doesn't count as a value, since levels so far apart may be unrelated, and fit by chance.", "Without the coupling, the conduction edge isn't a threefold level that lies clear of the other bands, so it gets no split-off energy.", "Spins at the valence edge: the band's two branches lie 7.2 meV apart. The edge lies 0.049 Å⁻¹ from Γ, where time reversal makes them meet, and 1.5 meV higher than the band there. Near Γ they part by 2αk, with a linear coefficient α of 0.30 eV Å roughly along [0 0 1] and next to nothing across it. The edge's offset is partly in a direction with less splitting, and parts the levels only as 0.012 Å⁻¹ would at the largest α. The spins keep mostly to one axis, along [3 0 2]. Their component along it makes up 100% of their squared length, with each direction of k weighted by its splitting squared. Rashba's pattern makes up 44% of the spins' squared length, with the same weights.", "Spins at the conduction edge: the band's two branches lie within 1 meV of each other. Near Γ they have no splitting that is linear in k, or one with a coefficient under 0.05 eV Å. The fit gives about 0.048, which is too small to be resolved here."]}, "run_times": {"this_property": ["r²SCAN+SOC single point with band energies (12 atoms, 48 k-points, with a search for the band edges over many further k-points): 43 s on 16 vCPUs (AMD EPYC)."]}}